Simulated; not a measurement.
{"series": "The cleavage of B2 RhAl", "what_changes": "the plane", "about": "These values are gathered from the members' own records, and the series may have further members that aren't given here. A pair of members is compared in the methods that have both. The methods disagree on it if two put it in opposite orders, each by more than any stated margin, and it's otherwise too close to tell if one is within that margin. Signs are counted likewise. A percentage is null where the mean size is within the margin. Agreement between methods doesn't show that they're right.", "quantities": [{"quantity": "the lowest relaxed work of separation, in J/m²", "methods_and_checks": ["The work of separation is the energy to part the crystal at a cut, per unit area, and so is the sum of the two new faces' energies. The rigid one moves the two sides apart with no atom relaxed, and the traction is its slope with the opening. r²SCAN relaxed a member in VASP 6.6.1 (a patched build), and any other functional is a single point on its structures, strained to its own lattice but for HSE06 and r²SCAN+rVV10. The main method missed its check against published measurements, most of them taken from abstracts or at second hand: Griffith's toughness was off by 64% (1.3 MPa√m) at the median of 12 measured planes of metallic crystals, and too low in 9, as plastic flow adds to the real one, and the order was right in 60% of the pairs whose measurements differ by over 30%. The plane of lowest toughness was one that is seen to cleave most readily in 36 of 47 crystals."], "members": [{"member": "(1 0 0)", "note": "From either of two starts, a single point for PBEsol's value kept under half the moments of the state that it repeats, so it may be another magnetic state's. From either of two starts, a single point for RPBE's value kept under half the moments of the state that it repeats, so it may be another magnetic state's. r²SCAN gave the host's atoms at the faces moments of up to 0.26 μB, though the crystal isn't a magnet. It tends to overstate metals' magnetism.", "r2SCAN": 4.9, "PBEsol": 5.05, "RPBE": 4.09, "r2SCAN+rVV10": 5.47}, {"member": "(1 1 0)", "r2SCAN": 4.0, "PBEsol": 4.1, "RPBE": 3.26, "r2SCAN+rVV10": 4.55}, {"member": "(1 1 1)", "r2SCAN": 4.82, "PBEsol": 4.95, "RPBE": 3.94, "r2SCAN+rVV10": 5.4}], "agreement": {"margin": 0.03, "all methods": {"on_each_member's_sign": {"agree": 3, "disagree": 0}, "on_each_pair's_order": {"agree": 3, "disagree": 0}}, "PBEsol against r2SCAN": {"on_each_member's_sign": {"agree": 3, "disagree": 0}, "on_each_pair's_order": {"agree": 3, "disagree": 0}, "mean_difference": 0.127, "mean_absolute_difference_as_percent_of_the_mean_size": 2.8, "mean_absolute_difference_in_changes_between_members_as_percent_of_their_mean_size": 5.6}, "RPBE against r2SCAN": {"on_each_member's_sign": {"agree": 3, "disagree": 0}, "on_each_pair's_order": {"agree": 3, "disagree": 0}, "mean_difference": -0.81, "mean_absolute_difference_as_percent_of_the_mean_size": 17.7, "mean_absolute_difference_in_changes_between_members_as_percent_of_their_mean_size": 15.6}, "r2SCAN+rVV10 against r2SCAN": {"on_each_member's_sign": {"agree": 3, "disagree": 0}, "on_each_pair's_order": {"agree": 3, "disagree": 0}, "mean_difference": 0.567, "mean_absolute_difference_as_percent_of_the_mean_size": 12.4, "mean_absolute_difference_in_changes_between_members_as_percent_of_their_mean_size": 3.3}}}, {"quantity": "the rigid work of separation, in J/m²", "methods_and_checks": ["The work of separation is the energy to part the crystal at a cut, per unit area, and so is the sum of the two new faces' energies. The rigid one moves the two sides apart with no atom relaxed, and the traction is its slope with the opening. r²SCAN relaxed a member in VASP 6.6.1 (a patched build), and any other functional is a single point on its structures, strained to its own lattice but for HSE06 and r²SCAN+rVV10. The main method missed its check against published measurements, most of them taken from abstracts or at second hand: Griffith's toughness was off by 64% (1.3 MPa√m) at the median of 12 measured planes of metallic crystals, and too low in 9, as plastic flow adds to the real one, and the order was right in 60% of the pairs whose measurements differ by over 30%. The plane of lowest toughness was one that is seen to cleave most readily in 36 of 47 crystals."], "members": [{"member": "(1 0 0)", "note": "From either of two starts, a single point for PBEsol's value kept under half the moments of the state that it repeats, so it may be another magnetic state's. From either of two starts, a single point for RPBE's value kept under half the moments of the state that it repeats, so it may be another magnetic state's. r²SCAN gave the host's atoms at the faces moments of up to 0.26 μB, though the crystal isn't a magnet. It tends to overstate metals' magnetism.", "r2SCAN": 6.34, "PBEsol": 6.56, "RPBE": 5.45, "r2SCAN+rVV10": 6.91}, {"member": "(1 1 0)", "r2SCAN": 4.24, "PBEsol": 4.37, "RPBE": 3.47, "r2SCAN+rVV10": 4.81}, {"member": "(1 1 1)", "r2SCAN": 5.25, "PBEsol": 5.4, "RPBE": 4.34, "r2SCAN+rVV10": 5.83}], "agreement": {"margin": 0.03, "all methods": {"on_each_member's_sign": {"agree": 3, "disagree": 0}, "on_each_pair's_order": {"agree": 3, "disagree": 0}}, "PBEsol against r2SCAN": {"on_each_member's_sign": {"agree": 3, "disagree": 0}, "on_each_pair's_order": {"agree": 3, "disagree": 0}, "mean_difference": 0.167, "mean_absolute_difference_as_percent_of_the_mean_size": 3.2, "mean_absolute_difference_in_changes_between_members_as_percent_of_their_mean_size": 4.3}, "RPBE against r2SCAN": {"on_each_member's_sign": {"agree": 3, "disagree": 0}, "on_each_pair's_order": {"agree": 3, "disagree": 0}, "mean_difference": -0.857, "mean_absolute_difference_as_percent_of_the_mean_size": 16.2, "mean_absolute_difference_in_changes_between_members_as_percent_of_their_mean_size": 6.7}, "r2SCAN+rVV10 against r2SCAN": {"on_each_member's_sign": {"agree": 3, "disagree": 0}, "on_each_pair's_order": {"agree": 3, "disagree": 0}, "mean_difference": 0.573, "mean_absolute_difference_as_percent_of_the_mean_size": 10.9, "mean_absolute_difference_in_changes_between_members_as_percent_of_their_mean_size": 0.5}}}, {"quantity": "the peak of the rigid traction, in GPa", "methods_and_checks": ["The work of separation is the energy to part the crystal at a cut, per unit area, and so is the sum of the two new faces' energies. The rigid one moves the two sides apart with no atom relaxed, and the traction is its slope with the opening. r²SCAN relaxed a member in VASP 6.6.1 (a patched build), and any other functional is a single point on its structures, strained to its own lattice but for HSE06 and r²SCAN+rVV10. The main method missed its check against published measurements, most of them taken from abstracts or at second hand: Griffith's toughness was off by 64% (1.3 MPa√m) at the median of 12 measured planes of metallic crystals, and too low in 9, as plastic flow adds to the real one, and the order was right in 60% of the pairs whose measurements differ by over 30%. The plane of lowest toughness was one that is seen to cleave most readily in 36 of 47 crystals."], "members": [{"member": "(1 0 0)", "note": "From either of two starts, a single point for PBEsol's value kept under half the moments of the state that it repeats, so it may be another magnetic state's. From either of two starts, a single point for RPBE's value kept under half the moments of the state that it repeats, so it may be another magnetic state's. r²SCAN gave the host's atoms at the faces moments of up to 0.26 μB, though the crystal isn't a magnet. It tends to overstate metals' magnetism.", "r2SCAN": 34.3, "PBEsol": 34.0, "RPBE": 29.1, "r2SCAN+rVV10": 35.5}, {"member": "(1 1 0)", "r2SCAN": 30.8, "PBEsol": 30.3, "RPBE": 25.5, "r2SCAN+rVV10": 32.2}, {"member": "(1 1 1)", "r2SCAN": 30.7, "PBEsol": 30.4, "RPBE": 25.6, "r2SCAN+rVV10": 32.1}], "agreement": {"margin": 0.3, "all methods": {"on_each_member's_sign": {"agree": 3, "disagree": 0}, "on_each_pair's_order": {"agree": 2, "disagree": 0, "too_close_to_tell": 1}}, "PBEsol against r2SCAN": {"on_each_member's_sign": {"agree": 3, "disagree": 0}, "on_each_pair's_order": {"agree": 2, "disagree": 0, "too_close_to_tell": 1}, "mean_difference": -0.367, "mean_absolute_difference_as_percent_of_the_mean_size": 1.1, "mean_absolute_difference_in_changes_between_members_as_percent_of_their_mean_size": 5.6}, "RPBE against r2SCAN": {"on_each_member's_sign": {"agree": 3, "disagree": 0}, "on_each_pair's_order": {"agree": 2, "disagree": 0, "too_close_to_tell": 1}, "mean_difference": -5.2, "mean_absolute_difference_as_percent_of_the_mean_size": 16.3, "mean_absolute_difference_in_changes_between_members_as_percent_of_their_mean_size": 5.6}, "r2SCAN+rVV10 against r2SCAN": {"on_each_member's_sign": {"agree": 3, "disagree": 0}, "on_each_pair's_order": {"agree": 2, "disagree": 0, "too_close_to_tell": 1}, "mean_difference": 1.33, "mean_absolute_difference_as_percent_of_the_mean_size": 4.2, "mean_absolute_difference_in_changes_between_members_as_percent_of_their_mean_size": 5.6}}}, {"quantity": "Griffith's toughness at its least, in MPa√m", "methods_and_checks": ["The work of separation is the energy to part the crystal at a cut, per unit area, and so is the sum of the two new faces' energies. The rigid one moves the two sides apart with no atom relaxed, and the traction is its slope with the opening. r²SCAN relaxed a member in VASP 6.6.1 (a patched build), and any other functional is a single point on its structures, strained to its own lattice but for HSE06 and r²SCAN+rVV10. The main method missed its check against published measurements, most of them taken from abstracts or at second hand: Griffith's toughness was off by 64% (1.3 MPa√m) at the median of 12 measured planes of metallic crystals, and too low in 9, as plastic flow adds to the real one, and the order was right in 60% of the pairs whose measurements differ by over 30%. The plane of lowest toughness was one that is seen to cleave most readily in 36 of 47 crystals."], "members": [{"member": "(1 0 0)", "note": "From either of two starts, a single point for PBEsol's value kept under half the moments of the state that it repeats, so it may be another magnetic state's. From either of two starts, a single point for RPBE's value kept under half the moments of the state that it repeats, so it may be another magnetic state's. r²SCAN gave the host's atoms at the faces moments of up to 0.26 μB, though the crystal isn't a magnet. It tends to overstate metals' magnetism.", "r2SCAN": 1.26}, {"member": "(1 1 0)", "r2SCAN": 1.14}, {"member": "(1 1 1)", "r2SCAN": 1.25}]}]}